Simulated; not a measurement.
{"formula": "Na3Sc2ZrS6", "space_group": "C2/m", "property": "relaxed structure and formation energy", "method": {"name": "r²SCAN", "program": "dft", "known_error": "On compounds other than oxides and halides in our tests, it missed measured formation enthalpies by 0.06 eV per atom and volumes by 1.6% on average. Its competing phases and elements may have used any of our builds. Put on one zero, their energies agreed within 0.13 meV per atom in nine of ten, but about one magnetic run in fifty ended in another state."}, "notes": ["A learned potential took the relaxation's first steps, and DFT finished it. No distortion of lower symmetry was looked for, except any that an order of spins or orbitals brings, so the crystal may be unstable against one.", "The hull is built from a list of measured and predicted phases of these elements, in the same method. Most of those were relaxed by a learned potential and then loosely by DFT, which in a few left the potential's cell as it was.", "In our tests the cohesive energies of 22 transition metals missed by 0.4 eV per atom on average, and a compound carries its elements' errors in proportion.", "The states at the Fermi level are averaged over about 0.1 eV.", "A label such as Na1 counts that element's sites, in the structure's order.", "The formation energy is relative to bcc Na, hcp Sc (ferromagnetic in r²SCAN, unlike the real metal; the moments lower that metal by about 40 meV per Sc atom), ω-Zr (lower in r²SCAN than its usual form) and orthorhombic S₈.", "Our list of phases has no other structure of this formula, so none was compared."], "structure": {"cell": {"a": 6.468, "b": 11.204, "c": 6.964, "beta": 108.04}, "sites": [["Na", "2a", 0, 0, 0], ["Na", "4g", 0, 0.3329, 0], ["Sc", "4h", 0, 0.1666, 0.5], ["Zr", "2d", 0, 0.5, 0.5], ["S", "4i", 0.2412, 0, 0.7211], ["S", "8j", 0.2399, 0.3337, 0.721]], "relaxed_in": "r²SCAN", "before_relaxation": {"source": "a calculated one from the Alexandria database", "space_group": "C2/m", "cell": {"a": 6.483, "b": 11.229, "c": 7.032, "beta": 107.91}, "sites": [["Na", "2a", 0, 0, 0], ["Na", "4g", 0, 0.333, 0], ["Sc", "4h", 0, 0.1667, 0.5], ["Zr", "2d", 0, 0.5, 0.5], ["S", "4i", 0.2404, 0, 0.7201], ["S", "8j", 0.2399, 0.3335, 0.72]]}}, "values": {"formation_energy_eV_per_atom": -1.913, "energy_above_hull_meV_per_atom": 17, "cohesive_energy_eV_per_atom": 4.81, "band_gap_eV": 0.0, "states_at_fermi_level_per_eV_per_atom": 0.37, "unenhanced_sommerfeld_coefficient_mJ_per_K2_per_mol_of_atoms": 0.86, "density_g_per_cm3": 3.06, "volume_Å3_per_atom": 19.99, "magnetic_order": "none", "dimensions_of_bonding": 3, "is_polar": false, "nearest_neighbours_Å": {"Zr–S": 2.6, "Sc–S": 2.61, "Na–S": 2.84}, "neighbours": {"Na1": "6 S at 2.84 Å [NaS₆ octahedron, angles 82 to 98°]", "Na2": "6 S at 2.84 Å [NaS₆ octahedron, angles 82 to 98°]", "Sc": "6 S at 2.61 Å [ScS₆ octahedron]", "Zr": "6 S at 2.60 Å [ZrS₆ octahedron]", "S1": "1 Zr at 2.60 Å, 2 Sc at 2.61 Å and 3 Na at 2.84 Å", "S2": "1 Zr at 2.60 Å, 2 Sc at 2.61 Å and 3 Na at 2.84 Å"}, "shortest_distances_of_other_pairs_Å": {"Na–Na": 3.73, "Sc–Sc": 3.73, "Sc–Zr": 3.73, "Na–Sc": 3.95, "Na–Zr": 3.95}, "lowest_mixture_of_other_formulas": [{"formula": "NaScS2", "space_group": "R-3m", "share_of_atoms": 0.667, "formation_energy_eV_per_atom": -2.018, "structure_is_from": "the Materials Project"}, {"formula": "Na2ZrS3", "space_group": "C2/m", "share_of_atoms": 0.25, "formation_energy_eV_per_atom": -1.718, "structure_is_from": "the Materials Project"}, {"formula": "ZrS", "space_group": "P-6m2", "share_of_atoms": 0.083, "formation_energy_eV_per_atom": -1.859, "structure_is_by_analogy": true}], "energy_above_that_mixture_meV_per_atom": 17}, "notes_on_the_results": {"notes": ["Through its 6 S, each Na shares edges with 6 Na, 4 Sc and 2 Zr, and corners with 4 Sc and 2 Zr. Through its 6 S, Sc shares edges with 6 Na, 3 Sc and 3 Zr, and corners with 6 Na. Through its 6 S, Zr shares edges with 6 Na and 6 Sc, and corners with 6 Na.", "No lower state came from starting with parallel spins.", "Its Fermi level lies about 0.4 eV above a gap of about 1.9 eV, with 1 electron between them for every 12 atoms."]}, "run_times": {"relaxation_and_ground_state": ["The learned potential PET-MAD, first guess at the structure, which DFT may not use (12 atoms): 18 s on 4 vCPUs (AMD EPYC).", "r²SCAN single point, 2 runs (12 atoms): 16 s (36 k-points, spin-polarised) and 21 s (180 k-points, light settings) on 4 vCPUs (Intel Xeon).", "r²SCAN single point, 3 runs (12 atoms): from 9 s to 14 s (both of those: 180 k-points, spin-polarised, light settings) on 16 vCPUs (Intel Xeon), summing to 33 s.", "r²SCAN relaxation (12 atoms, 180 k-points, 4 steps): 7 s on 16 vCPUs (Intel Xeon).", "r²SCAN single point with band energies (12 atoms, 192 k-points, bands at 272 k-points): 15 s on 16 vCPUs (Intel Xeon).", "Together these used 18 vCPU-minutes."]}}